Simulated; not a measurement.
{"fragment": "CH3F", "formula": "CH3F", "face": "C49-TiSi₂(021)", "about": "Part of a network of reactions for the thermal atomic layer deposition of TiSi2 on itself. The slab was cut from the crystal at rev-vdW-DF2's lattice (a = 3.537, b = 13.585, c = 3.572 Å), and is 8.6 Å thick, with its lowest 56% of atoms held and Si outermost. In rev-vdW-DF2 it had the lowest surface energy, by only 0.1%, of 34 endings of 9 low-index faces that aren't polar, each in its smallest cell, at chemical potentials midway between those of the film's equilibria with its two neighbouring solids. In rev-vdW-DF2's tests of this slab with Cl, CO and an adatom, a finer k-mesh than the energies' moved an energy of adsorption by up to 0.010 eV (0.7%), a wider cell (where the site was the same) by 0.01 eV (0.8%), and more held layers by 0.04 eV (3.3%), where the percentages are of those energies' mean size. By rev-vdW-DF2's static energies this ending would take up more Si even at the film's Si-poor limit, so a lone fragment here binds to a face that would probably be partly covered. The solid TiSi2 of a cycle's reactions is the usual form, against which this one's static energy is -0.015 eV an atom in rev-vdW-DF2. The film is taken to be this form of the crystal, though it may grow in another, or be amorphous.", "method": "Plane-wave PAW DFT. rev-vdW-DF2 made the structures and vibrations, from starts that learned potentials proposed, and r²SCAN+rVV10, optB88-vdW and RPBE are single points on those structures. optB88-vdW is close kin to rev-vdW-DF2, so their agreement shows little, and RPBE has no dispersion, so it binds large fragments too weakly. A star marks what is adsorbed. Each fragment is alone in its cell on a clean face, where a film that grows is crowded and rough. Energies are electronic, with no zero-point energy unless they say so. The slab is Ti30Si60, with its lowest 50 atoms held, in a cell of 1.36 nm² by 25 Å, with a dipole correction. Its k-mesh is 2×2 shifted for structures and 3×3 for energies, which are extrapolated from a Gaussian smearing of 0.2 eV. Each energy had a search for lower electronic states. rev-vdW-DF2's also tested for a magnet, and the other methods have spin only where it found one. Free molecules and solids were relaxed in rev-vdW-DF2 too, in cells and meshes of their own, and each method has one cutoff for them and the slab. Atoms count as bonded within 1.22 times the sum of their covalent radii plus 0.1 Å, and hollows of different stacking aren't told apart. Wavenumbers are with the slab held still, so by the reduced mass the stretch of a bond to one of its atoms is too low, by up to about half where that atom is much the lighter.", "search": "The learned potential PET-MAD relaxed 40 starts, which were made by docking it at random sites. It then tried 16 changes to the lowest. Another learned potential relaxed 96 more starts. DFT relaxed 5 of the proposed structures.", "known_errors": ["Against 9 binding energies of H, O and small molecules on Ru, Rh and Ir, derived from measurements, the mean absolute error was 0.33 eV (29% of the mean size) in rev-vdW-DF2, 0.49 (43%) in r²SCAN+rVV10, 0.33 (29%) in optB88-vdW and 0.29 (25%) in RPBE. In rev-vdW-DF2, all of them were too strong. RPBE's error is mostly that of NH₃ and two alkanes, which it binds too weakly or not at all. In rev-vdW-DF2, 7 differences between them of over 0.2 eV (0.61 on average) were 25% off, and 100% had the right sign. So rev-vdW-DF2 missed our pass mark (0.2 eV and 25%, with differences under 50% off and 85% right in sign). Trends between faces are barely tested. No measured case had a halogen, a precursor or a large ligand, or was on Mo or a compound.", "A random 75 early fragments were searched again, about three times as hard and from another seed. In rev-vdW-DF2 that found a state over 0.1 eV lower (3% of a mean formation energy) in 6 of them, by at most 0.8 eV. The larger ones among them had had about 50 to 65 starts on PET-MAD, where later ones have 112."], "adsorption_energy_eV": {"reaction": "CH3F(g) → CH3F*", "rev-vdW-DF2": -0.19, "r²SCAN+rVV10": -0.2, "optB88-vdW": -0.24, "RPBE": 0.05, "range": "0.29 eV, 171% of their mean size (0.05 eV without RPBE)", "signs": "differ, but only by RPBE's"}, "formation_energy_eV": {"reaction": "CH4(g) + HF(g) → CH3F* + H2(g)", "rev-vdW-DF2": 0.92, "r²SCAN+rVV10": 1.0, "optB88-vdW": 0.84, "RPBE": 1.25, "range": "0.41 eV, 41% of their mean size (0.16 eV without RPBE)", "signs": "agree"}, "desorption": {"about": "Whole, by detailed balance with an ideal gas, assuming that every collision sticks with no barrier, on 15 sites a nm². It may react sooner. The adsorbate's atoms vibrate harmonically on a rigid slab, with imaginary modes and those under 50 cm⁻¹ raised to that, which understates the entropy of what is loosely bound.", "°C": [200, 300, 400], "rev-vdW-DF2_zero_point_change_on_adsorbing_eV": 0.02, "free_energy_of_adsorption_at_10_Pa_eV": {"rev-vdW-DF2": [0.77, 0.95, 1.14], "r²SCAN+rVV10": [0.76, 0.94, 1.13], "optB88-vdW": [0.73, 0.91, 1.09]}, "log10_rate_constant_per_s": {"rev-vdW-DF2": [12.3, 12.5, 12.6], "r²SCAN+rVV10": [12.2, 12.4, 12.5], "optB88-vdW": [11.9, 12.1, 12.3], "range": [0.4, 0.4, 0.3]}, "unbound_at_this_structure_or_too_weakly_bound_for_a_rate_in": ["RPBE"]}, "in_rev-vdW-DF2": {"bonded": "no bond to the slab", "bonds_to_the_slab_Å": "none, and the nearest contact is 2.95 Å", "own_bonds_Å": {"C1–H2": 1.1, "C1–H3": 1.1, "C1–H4": 1.1, "C1–F5": 1.41}, "bader_charge_e": -0.03, "bader_charges_e": {"C1": 0.54, "H2": 0.03, "H3": 0.02, "H4": 0.03, "F5": -0.66}, "work_function_eV": {"clean": 4.95, "with_it": 4.75}, "largest_move_of_a_slab_atom_Å": 0.01, "wavenumbers_cm-1": "21 28 42 60 76 97 981 1148 1150 1424 1432 1434 2938 3019 3034", "structure_Å": "C1 0.00 0.00 3.12; H2 0.94 0.49 2.84; H3 -0.84 0.44 2.57; H4 -0.17 0.07 4.21; F5 0.09 -1.36 2.78"}, "run_times": ["a search for a fragment's poses with the learned potential PET-MAD (95 atoms): 215 s on 16 vCPUs (AMD EPYC).", "relaxations with a learned potential, and not DFT (95 atoms): 17 s on one shared H100.", "rev-vdW-DF2 relaxation of a slab, 6 runs (90 to 95 atoms): 52 to 417 s each on 16 vCPUs (AMD EPYC, Intel Xeon).", "rev-vdW-DF2 single point on a slab, with a search for lower electronic states, 3 runs (90 to 95 atoms): 31 to 1,069 s each on 16 vCPUs (AMD EPYC, Intel Xeon).", "r²SCAN+rVV10 single point on a slab, with a search for lower electronic states, 2 runs (90 to 95 atoms): 119 to 240 s each on 16 vCPUs (AMD EPYC, Intel Xeon).", "optB88-vdW single point on a slab, with a search for lower electronic states, 2 runs (90 to 95 atoms): 33 to 38 s each on 16 vCPUs (AMD EPYC).", "RPBE single point on a slab, with a search for lower electronic states, 2 runs (90 to 95 atoms): 44 to 57 s each on 16 vCPUs (AMD EPYC).", "rev-vdW-DF2 force constants of an adsorbate by finite differences in the DFT code (95 atoms): 978 s on 16 vCPUs (Intel Xeon)."]}